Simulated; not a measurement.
{"formula": "Ca2Pt5Ga4", "space_group": "Fmmm", "property": "plasma frequency and Fermi velocity", "method": {"name": "r²SCAN", "program": "The DFT code and BoltzTraP2 26.3.1", "known_error": "In our tests on 28 metals, its plasma frequencies missed the measured ones by 13% in the median and were mostly too high, most of all in the magnets Fe and FeSn, at 1.7 and 2.6 times the measured."}, "notes": ["BoltzTraP2 interpolated the bands from 3348 irreducible k-points. The sums over the Fermi surface are at 300 K, without spin–orbit coupling. The plasma frequency is Drude's, unscreened. All electrons are taken to have one mean free path λ, which isn't calculated. Correlations that make electrons heavier are left out."], "values": {"plasma_frequency_eV": 3.79, "rms_fermi_velocity_1e5_m_per_s": 6.2, "resistivity_times_mean_free_path_1e-16_ohm_m2": 23.3, "lowest_plasma_frequency_eV": 2.54, "highest_plasma_frequency_eV": 5.22, "resistivity_times_mean_free_path_along_best_axis_1e-16_ohm_m2": 13.4, "resistivity_times_mean_free_path_along_worst_axis_1e-16_ohm_m2": 41.8}, "structure": {"cell": {"a": 5.631, "b": 9.569, "c": 15.367}, "sites": [["Ca", "8i", 0, 0, 0.378], ["Pt", "4a", 0, 0, 0], ["Pt", "8e", 0.25, 0.25, 0], ["Pt", "8f", 0.25, 0.25, 0.25], ["Ga", "16m", 0, 0.1605, 0.1292]], "relaxed_in": "r²SCAN", "starting_structure": "a calculated one from the Alexandria database"}, "ground_state": {"method": "r²SCAN", "program": "dft", "energy_above_hull_meV_per_atom": 38, "magnetic_order": "none"}, "notes_on_the_results": {"notes": ["The plasma frequency is 5.22 eV along c, 3.05 along a and 2.54 along b, with a root mean square of 3.79. On their own k-mesh, these sums have 0.27 states per eV and atom at the Fermi level.", "The resistivity times λ is 13.4 × 10⁻¹⁶ Ω m² along c, 32.7 along a and 41.8 along b, with a harmonic mean of 23.3."]}, "run_times": {"this_property": ["r²SCAN single point with band energies, 11 runs (11 atoms, 245 k-points): from 11 s (bands at 72 k-points) to 53 s (bands at 1,116 k-points) on 16 vCPUs (AMD EPYC), summing to 6.0 min.", "BoltzTraP2, band interpolation and Boltzmann transport, 4 runs (11 atoms, 6 bands): from 5 s (72 irreducible k-points) to 11 s (1,197 irreducible k-points) on 4 vCPUs (AMD EPYC), summing to 28 s.", "BoltzTraP2, band interpolation and Boltzmann transport (11 atoms, 6 bands, 3,348 irreducible k-points): 40 s on 32 vCPUs (AMD EPYC).", "Together these used 2.0 vCPU-hours."]}}